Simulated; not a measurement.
{"formula": "CaTe2", "space_group": "Pa-3", "property": "point defect", "of": {"defect": "interstitial H"}, "method": {"name": "r²SCAN+rVV10 supercell at one k-point, searched from several starting structures in PBEsol, corrected for its size, and set against HSE06's band edges", "program": "VASP 6.6.1, with our DFT code for the band edges and the permittivity, and pydefect 0.10.1 for the correction"}, "notes": ["Charges from +1 to −1 were calculated, in a supercell of 48 atoms whose images lie 13.0 Å apart. There, at one mean-value k-point, away from Γ, VASP relaxed ten defect structures with PBEsol, and then, with r²SCAN+rVV10, the best at each charge that the defect held. A relaxation stops, often at its first step in the second functional, once it is predicted to gain under 4 meV more in the first or 8 meV in the second, and that gain is counted. One that runs out of steps may have up to 50 meV left. The size correction (after Kumagai and Oba) uses a static permittivity of 8.9.", "H₂ is taken as no richer than at 1000 K and 1 bar, and all else is at 0 K.", "The remaining notes are on the crystal's structure and ground state.", "The gap in r²SCAN+rVV10 is typically 20 to 30% too narrow, by our tests.", "With spin–orbit coupling a gap in r²SCAN+rVV10 is usually too narrow, so it needn't be nearer the real one than the gap without."], "caution": "Some of these results are doubtful; see the notes after them.", "structure": {"cell": {"a": 7.522}, "sites": [["Ca", "4a", 0, 0, 0], ["Te", "8c", 0.3937, 0.3937, 0.3937]], "relaxed_in": "r²SCAN+rVV10", "starting_structure": "a guess, made by putting other elements into another crystal's structure, and relaxing or resizing it with learned potentials"}, "values": {"host_band_gap_eV": 2.59, "stable_charges": [1, -1], "further_charges_may_be_stable": true, "transition_levels": [{"charges": "+1/-1", "above_valence_band_eV": 1.15, "below_conduction_band_eV": 1.44}], "formation_energy_with_fermi_level_at_valence_band_top_eV": {"+1": 0.7, "0": 1.87, "-1": 3.01}, "formation_energy_with_fermi_level_in_mid_gap_eV": 1.71, "growth_for_these_energies": {"favours_the_defect": "most", "chemical_potentials_from_elements_at_0_K_eV": {"H": -0.71}, "in_equilibrium_with": ["H₂ gas at 1000 K and 1 bar"]}, "capture_of_a_carrier": {"charge_before": 1, "captures": "electron", "zero_phonon_line_eV": 1.42, "relaxation_energy_eV": 0.93, "mean_phonon_energy_meV": null, "huang_rhys_factor": null, "classical_barrier_to_nonradiative_capture_eV": null, "emission_peak_if_radiative_eV": null, "emission_width_at_300_K_eV": null}}, "ground_state": {"method": "r²SCAN+rVV10", "program": "our DFT code", "energy_above_hull_meV_per_atom": 86, "magnetic_order": "none"}, "notes_on_the_results": {"notes": ["Aligned by the mean electrostatic potential, HSE06's valence-band top lies 0.31 eV below r²SCAN+rVV10's, and its conduction-band bottom 0.26 eV above r²SCAN+rVV10's, whose gap is 2.02 eV with the supercell's settings. These values leave out spin–orbit coupling, which narrows the ground state's gap by 0.12 eV. Unless it is said below, a deep level stays put while those edges move, so its depth changes by that edge's shift.", "The level (+1/−1) takes more than one electron at once, but there the charge 0 lies 0.02 eV higher, so near that a negative U isn't shown.", "At a charge of +1, it has 1 Te at 1.71 Å. At a charge of −1, it has 1 Te at 1.74 Å.", "At a charge of +1 the defect can capture an electron from the conduction-band bottom, which frees 1.42 eV. The atoms then rearrange, by 8.7 amu^½ Å in mass-weighted distance, and give 0.93 eV to phonons, so the emission peaks at 0.50 eV. Of that relaxation, 0.07 eV is the correction for the cell's size, mostly for the ions' polarisation beyond it. The motion and its forces are only those within the cell. An atom moves by 1.5 Å or more, so that distance is too long if a like site lies nearer. By the forces that set off that motion, the phonons' mean energy is 17 meV, and so the Huang–Rhys factor is 53. That makes the band 0.30 eV wide at half its height in the cold, and 0.52 eV at 300 K. The two states' parabolas cross 0.07 eV up, which is the classical barrier to capture without light. Any error in HSE06's gap passes into these energies. This capture is at the level (+1/0), 1.17 eV above the valence-band top and 1.42 eV below the conduction-band bottom. That isn't among the levels above, since the state at a charge of 0 misses being stable by 0.02 eV where it comes nearest. In that state, with one unpaired electron and 56% of the atoms' spin on one Te, it has 1 Te at 1.76 Å. One pair of parabolas doesn't describe so long a move, so the phonons' energy, the Huang–Rhys factor and the barrier can't be trusted. By these energies so much of what the capture frees goes to phonons that it would hardly give light, so its peak and width are only for information. The electron is taken from its band's edge, though by this method it first traps itself in this crystal, by 0.52 eV, which would lower the zero-phonon line by as much. In our tests in GaN, this method's emission peaks were 0.15 to 0.9 eV too low.", "H is bonded at −1 as it is at +1, so it isn't a hydride there, and the two electrons are on the host.", "Only the nearest neighbours are listed, so longer bonds may be left out. HSE06 often makes so wide a gap too narrow, by a few tenths of an eV or, in the widest, by over 2 eV, so levels may lie further from one edge or both than is given, and one just inside the true gap may be missed. The edges' error also passes into the formation energies of charged states, and of those with a shallow or localised carrier.", "The remaining notes are on the crystal's structure and ground state.", "Another structure of this formula, one built by analogy with a form of BaTe₂, in space group I4/mcm, lies 40 meV per atom below the crystal."], "on_the_method": {"known_error": "This sort of defect wasn't checked systematically, but donors' levels deeper than 0.1 eV were 0.4 eV from measured ones on average, and anion vacancies' 0.6 eV; formation energies were 0.5 eV off for Schottky and Frenkel pairs, nearly all in halides, and a like calculation of neutral oxygen vacancies was 0.8 eV off."}}, "run_times": {"this_property": ["Our DFT code, r²SCAN single point, 2 runs (12 atoms): 3 s (3×3×3 k-mesh) and 4 s (5×5×5 k-mesh) on 4 vCPUs (AMD EPYC).", "Our DFT code, r²SCAN single point with band energies, 4 runs (12 atoms): from 5 s (3×3×3 k-mesh, bands at 17 k-points) to 7 s (54 k-points, bands at 4 k-points) on 4 vCPUs, summing to 25 s.", "Our DFT code, HSE06 single point with band energies (12 atoms, 3×3×3 k-mesh, bands at 3 k-points): 71 s on 16 vCPUs (Intel Xeon).", "Our DFT code, r²SCAN DFPT Γ-point phonons, permittivity and Born charges with their ground state (12 atoms, 32 k-points, further k-points of its own for the field's response): 58 s on 16 vCPUs (Intel Xeon).", "pydefect, finite-size charge corrections, 11 runs: 1 to 3 s each on 4 vCPUs (AMD EPYC), summing to 20 s.", "Its runs, timed or not, include those on the perfect crystal, and any on an element, but not those behind its hull of competing phases."]}}